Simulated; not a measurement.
{"formula": "C2H8ClNS", "space_group": "P2_1/c", "property": "relaxed structure and formation energy", "method": {"name": "r²SCAN+rVV10", "program": "dft", "known_error": "On molecular and organic crystals with hydrogen in our tests, none with a Hubbard U, it put 14 formation energies 0.1 eV per atom below their measured enthalpies, and made volumes 5% too small, on average. Its competing phases and elements may have used any of our builds. Put on one zero, their energies agreed within 0.13 meV per atom in nine of ten, but about one magnetic run in fifty ended in another state."}, "notes": ["The hull is built from a list of measured and predicted phases of these elements, in the same method. Most of those were relaxed by a learned potential and then loosely by DFT, which in a few left the potential's cell as it was.", "The formation energy leaves out zero-point energy, which matters with so much hydrogen, and in our tests those of compounds rich in N–H bonds lay 0.06 to 0.19 eV per atom below their measured enthalpies.", "The cohesive energy is relative to free atoms, and not to free molecules.", "An organic compound can lie far above the hull and still keep, since its bonds change only over high barriers.", "The groups are judged by their atoms' distances, and leave out bonds to metals.", "A label such as C1 counts that element's sites, in the structure's order.", "The formation energy is relative to graphite, H₂ molecules, N₂ molecules, orthorhombic S₈ and Cl₂ molecules.", "Our list of phases has no other structure of this formula, so none was compared.", "In a crystal of molecules, the gap in r²SCAN+rVV10 was typically 35 to 45% narrower than by G₀W₀ in our tests."], "values": {"formation_energy_eV_per_atom": -0.348, "energy_above_hull_meV_per_atom": 77, "cohesive_energy_eV_per_atom": 3.68, "band_gap_eV": 5.07, "gap_is_direct": true, "least_direct_gap_eV": 5.07, "density_g_per_cm3": 1.4, "volume_Å3_per_atom": 10.33, "magnetic_order": "none", "covalent_groups_of_non_metals_per_formula_unit": {"C2H8NS": 1}, "dimensions_of_bonding": 0, "is_polar": false, "nearest_neighbours_Å": {"H–N": 1.03, "C–H": 1.09, "H–S": 1.36, "H–Cl": 2.09}, "neighbours": {"C1": "2 H at 1.09 Å (109° apart), 1 N at 1.48 Å and 1 C at 1.51 Å (N–C–C 112°)", "C2": "2 H at 1.09 Å (108° apart), 1 C at 1.51 Å and 1 S at 1.82 Å (C–C–S 114°)", "H1, H2, H3 and H4": "1 C at 1.09 Å", "H5": "1 S at 1.36 Å, facing 1 Cl at 2.42 Å (S–H···Cl 160°)", "H6 and H7": "1 N at 1.04 Å, facing 1 Cl at 2.09 to 2.16 Å (N–H···Cl 156 to 172°)", "H8": "1 N at 1.03 Å, facing 1 Cl at 2.34 Å (N–H···Cl 149°)", "N": "3 H (1 at 1.03 and 2 at 1.04 Å) and 1 C at 1.48 Å", "S": "1 H at 1.36 Å and 1 C at 1.82 Å", "Cl": "1 H at 2.09 Å"}, "lowest_mixture_of_other_formulas": [{"formula": "NH4Cl", "space_group": "P-43m", "share_of_atoms": 0.462, "formation_energy_eV_per_atom": -0.706, "structure_is_from": "the Materials Project"}, {"formula": "CH4", "space_group": "I-43m", "share_of_atoms": 0.385, "formation_energy_eV_per_atom": -0.258, "structure_is_from": "the Materials Project"}, {"formula": "C", "share_of_atoms": 0.077}, {"formula": "S", "share_of_atoms": 0.077}], "energy_above_that_mixture_meV_per_atom": 77}, "measured": ["Measured at 173 K: a = 7.744 Å, b = 8.493 Å, c = 8.713 Å and β = 101.96° (Ahmad et al., Acta Crystallographica E, 2009; COD 2224690). The relaxed volume is 4.2% smaller. In the measured cell, the relaxed fractional coordinates put every atom but H within 0.14 Å of its measured place, and every H within 0.25 Å. A measured place of H is often rough, above all where it was found with X-rays, which hardly see H and put it too near the atom that it is bonded to.", "Measured: volume 10.78 Å³/atom (173 K, diffraction)."], "structure": {"cell": {"a": 7.709, "b": 8.264, "c": 8.628, "beta": 102.21}, "sites": [["C", "4e", 0.1738, -0.0089, 0.2098], ["C", "4e", 0.1883, 0.5399, 0.8848], ["H", "4e", 0.0621, 0.5877, 0.9022], ["H", "4e", 0.0644, 0.0743, 0.1663], ["H", "4e", 0.1504, 0.6208, 0.6415], ["H", "4e", 0.2161, 0.0719, 0.4531], ["H", "4e", 0.3091, 0.6912, 0.3853], ["H", "4e", 0.3256, 0.0807, 0.0559], ["H", "4e", 0.3542, 0.1799, 0.2296], ["H", "4e", 0.4494, -0.0031, 0.2192], ["N", "4e", 0.3377, 0.0661, 0.1778], ["S", "4e", 0.3688, 0.6753, 0.9717], ["Cl", "4e", 0.2701, 0.0905, 0.8078]], "relaxed_in": "r²SCAN+rVV10", "before_relaxation": {"source": "a measured one from the Crystallography Open Database", "space_group": "P2_1/c", "cell": {"a": 7.744, "b": 8.493, "c": 8.713, "beta": 101.96}, "sites": [["C", "4e", 0.1717, 0.0011, 0.2067], ["C", "4e", 0.1807, 0.5327, 0.879], ["H", "4e", 0.07, 0.572, 0.894], ["H", "4e", 0.075, 0.072, 0.168], ["H", "4e", 0.152, 0.597, 0.644], ["H", "4e", 0.211, 0.061, 0.442], ["H", "4e", 0.295, 0.717, 0.381], ["H", "4e", 0.334, 0.086, 0.076], ["H", "4e", 0.353, 0.165, 0.226], ["H", "4e", 0.435, 0.015, 0.214], ["N", "4e", 0.338, 0.0719, 0.1791], ["S", "4e", 0.3515, 0.6726, 0.964], ["Cl", "4e", 0.2797, 0.0918, 0.8116]]}}, "notes_on_the_results": {"notes": ["DFT reaches this structure both by itself and after a learned potential has taken the relaxation's first steps. No distortion of lower symmetry was looked for, except any that an order of spins or orbitals brings, so the crystal may be unstable against one.", "The strongest bonds, judged by their lengths, form separate C₂H₈NS groups and single Cl atoms, and the shortest contact between those is H–Cl at 2.09 Å. Between atoms other than H it is N–Cl at 3.13 Å.", "The relaxed crystal is itself among the listed phases, and the Materials Project or the COD lists a sample in its space group.", "No moments survive from a start with parallel spins.", "The band gap is direct, at Γ."]}, "run_times": {"relaxation_and_ground_state": ["The learned potential PET-MAD, first guess at the structure, which DFT may not use (52 atoms): 24 s on 4 vCPUs (AMD EPYC).", "r²SCAN+rVV10 single point, 2 runs (52 atoms, 3×3×3 k-mesh, spin-polarised): 9 to 12 s each on 16 vCPUs (AMD EPYC).", "r²SCAN+rVV10 relaxation, 4 runs (52 atoms): from 12 s (12 k-points, 7 steps) to 19 s (3×3×3 k-mesh, 11 steps) on 16 vCPUs (AMD EPYC), summing to 57 s.", "r²SCAN+rVV10 single point with band energies, 2 runs (52 atoms, 3×3×3 k-mesh): 9 s (bands at 15 k-points) and 14 s (bands at 52 k-points) on 16 vCPUs.", "Together these used 29 vCPU-minutes."]}}